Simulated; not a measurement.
{"material": "amorphous Si₉₀Y₁₀ oxynitride with 48% N", "nominal_atomic_percent": {"N": 29.34, "O": 31.79, "Si": 34.98, "Y": 3.89}, "how_its_cells_were_made": "The learned potential PET-MAD-S 1.6 cooled 6 melts of about 102 atoms (starting temperature 3300 to 4100 K) at 74 to 90 K/ps, with its pressure corrected to DFT's, to 45% of their starting temperature, and then to 300 K in a few ps. VASP, in r²SCAN+rVV10 without spin, then relaxed each glass's atoms and volume at 0 K. Springs kept the hot anions from pairing. So fast a quench leaves more disorder than a real glass has, and the composition may really crystallise or unmix.", "cell": "Number 3 of 6. One cell's values scatter about the glass's.", "atoms_in_the_cell": {"N": 30, "O": 31, "Si": 35, "Y": 4}, "structure": {"method": "A learned potential's quench, last relaxed in r²SCAN+rVV10 by our DFT code.", "cubic_cell_side_angstrom": 10.86, "positions_angstrom": {"N": [[9.97, 3.69, 7.75], [8.05, 5.35, 9.03], [10.19, 3.94, 10.52], [3.87, 0.15, 0.73], [9.82, 7.85, 2.91], [1.88, 1.2, 2.7], [1.97, 2.11, 0.31], [4.01, 4.01, 10.33], [2.74, 10.0, 9.02], [6.56, 1.04, 0.46], [5.88, 3.48, 4.41], [1.47, 3.38, 9.19], [0.44, 3.54, 2.26], [1.22, 10.19, 0.47], [8.85, 3.91, 2.2], [5.19, 1.37, 2.92], [0.23, 10.04, 4.17], [6.76, 7.04, 7.19], [1.88, 3.42, 4.42], [7.21, 9.68, 7.48], [3.58, 3.49, 2.28], [0.82, 8.17, 9.08], [4.15, 10.13, 4.5], [5.62, 4.4, 7.97], [7.29, 5.8, 3.48], [5.91, 4.1, 1.67], [7.64, 4.59, 6.19], [1.17, 5.17, 6.63], [10.46, 10.07, 7.01], [10.09, 3.91, 4.91]], "O": [[7.7, 6.09, 0.92], [6.03, 8.25, 4.5], [8.0, 2.77, 9.55], [1.39, 0.87, 5.3], [10.11, 1.58, 3.67], [2.91, 8.1, 0.12], [4.6, 10.58, 7.08], [0.72, 5.96, 3.99], [5.34, 10.11, 9.52], [10.69, 5.96, 1.37], [4.1, 8.0, 2.66], [3.51, 6.06, 8.58], [1.64, 7.58, 2.3], [3.91, 1.78, 5.42], [9.74, 10.34, 1.7], [1.81, 2.61, 6.97], [2.15, 9.34, 6.19], [5.88, 9.79, 2.32], [8.39, 2.1, 6.21], [3.88, 1.58, 9.25], [8.39, 9.73, 3.88], [6.3, 0.73, 5.37], [3.64, 5.94, 1.33], [4.24, 8.05, 6.37], [9.25, 7.98, 7.95], [5.35, 5.89, 5.35], [7.39, 7.87, 9.74], [10.35, 1.35, 10.66], [6.45, 1.2, 8.39], [5.65, 5.99, 10.18], [9.76, 9.88, 9.79]], "Si": [[6.98, 5.35, 7.61], [0.66, 0.75, 3.74], [4.95, 9.06, 3.47], [5.91, 10.49, 8.07], [3.89, 10.85, 9.81], [10.23, 4.44, 1.26], [0.49, 2.62, 10.41], [9.96, 3.2, 3.34], [5.67, 7.35, 5.91], [6.58, 4.96, 4.75], [4.66, 5.12, 9.17], [7.23, 6.31, 10.2], [9.09, 3.99, 9.23], [2.36, 2.27, 5.54], [9.83, 9.49, 3.13], [4.29, 4.49, 1.08], [6.94, 1.66, 9.91], [3.77, 9.61, 6.1], [7.66, 8.19, 8.13], [4.95, 0.8, 4.49], [0.89, 3.82, 7.65], [0.75, 10.15, 5.85], [9.08, 3.58, 6.25], [5.41, 0.4, 1.5], [2.95, 2.76, 9.89], [2.25, 0.59, 1.1], [3.05, 7.41, 1.54], [0.79, 4.72, 5.04], [5.18, 3.1, 2.92], [10.38, 9.06, 8.46], [7.39, 4.85, 2.08], [1.89, 9.08, 10.08], [2.02, 3.0, 2.72], [10.44, 10.62, 0.22], [0.26, 6.84, 2.68]], "Y": [[8.38, 10.79, 5.83], [2.11, 7.11, 7.55], [6.12, 2.67, 6.54], [7.63, 7.82, 2.74]]}}, "density": {"method": "The volume that VASP's r²SCAN+rVV10 gave after the learned potential's quench.", "known_error": "It was 4% from the measured density (root mean square) in 45 oxide glasses and dense films.", "g_per_cm3": 2.92}, "thermal_conductivity": {"method": "Calculated by the harmonic theory of Allen and Feldman, in r²SCAN+rVV10 without spin, by our plane-wave PAW DFT code. That relaxed the cell's atoms again at its volume, to 0.003 eV/Å, and found its force constants by perturbation theory, at 500 eV and Γ. They were interpolated to 4×4×4 wavevectors, with the long-ranged forces of the Born charges. A mode's diffusivity sums its couplings to the others by the heat flux, and we gave that sum's delta function a Gaussian's standard deviation of 1.6 meV, which is four spacings of the lower half of the modes. The modes have Bose–Einstein statistics, and the structure is frozen at every temperature. Anharmonicity, the long free paths of sound waves, any electrons' heat and a film's interfaces are left out.", "known_error": "It usually reads low, and it failed its check on films. For about 55 bulk oxide glasses at room temperature, it gave a median 0.8 of the measured value, and 0.65 to 1.1 for eight in ten. About a quarter of those were measured as diffusivities, which we multiplied by our own heat capacities. For 19 oxide and nitride films the median was 0.8 too, but that range was 0.5 to 1.6, and it predicted the changes between one laboratory's films no better than assuming none. In–Zn and In–Ga–Zn oxides read 0.45 to 0.75, and no oxide of Hf or Zr could be checked. Other temperatures are nearly unchecked, and the cold values can be much lower still, as Si₃N₄'s was at 100 K.", "at_300_k_w_per_m_k": 1.04, "along_x_y_and_z_at_300_k_w_per_m_k": [0.922, 1.01, 1.2], "by_temperature_w_per_m_k": {"100 K": 0.432, "150 K": 0.655, "200 K": 0.824, "250 K": 0.949, "300 K": 1.04, "400 K": 1.18, "500 K": 1.26, "600 K": 1.31}}, "dielectric_response": {"method": "Perturbation theory in r²SCAN+rVV10 by our DFT code, on a shifted 2×2×2 mesh, with the ions' part from the harmonic modes at Γ. One soft mode can dominate that part in a cell.", "known_error": "These weren't themselves checked against measurements. In 356 oxide cells both constants were a median 2% above those of a method in VASP, whose static constant erred by about 25% against measured oxides. That one was 1.6 to 1.8 times too high for five of nine films with much La or Zr, and only 0.4 to 0.6 of the four highest measured constants, those of Nb₂O₅, SrTa₂O₆, LaLuO₃ and a bismuth borate.", "electronic_dielectric_constant": 3.18, "static_dielectric_constant": 6.78, "mean_born_charges_e": {"N": -2.27, "O": -1.92, "Si": 3.23, "Y": 3.61}}, "run_times": ["r²SCAN+rVV10 relaxation, perturbation theory with a field and Allen–Feldman sums in our DFT code (100 atoms): 391 s on 16 vCPUs (AMD EPYC)."]}